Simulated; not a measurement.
{"formula": "Mn2Rh5ZnB2", "space_group": "P4/mbm", "property": "relaxed structure and formation energy", "method": {"name": "r²SCAN", "program": "dft", "known_error": "On magnetic metals in our tests, it missed measured formation enthalpies by 0.08 eV per atom and volumes by 2% on average. Its competing phases and elements may have used any of our builds. Put on one zero, their energies agreed within 0.13 meV per atom in nine of ten, but about one magnetic run in fifty ended in another state."}, "notes": ["A learned potential took the relaxation's first steps, and DFT finished it. No distortion of lower symmetry was looked for, except any that an order of spins or orbitals brings, so the crystal may be unstable against one.", "The hull is built from a list of measured and predicted phases of these elements, in the same method. Most of those were relaxed by a learned potential and then loosely by DFT, which in a few left the potential's cell as it was.", "In our tests the cohesive energies of 22 transition metals missed by 0.4 eV per atom on average, and a compound carries its elements' errors in proportion.", "The states at the Fermi level are averaged over about 0.1 eV.", "A label such as Rh1 counts that element's sites, in the structure's order.", "Our list of phases has no other structure of this formula, so none was compared.", "r²SCAN can give a metal moments that are too large, or that the real one lacks, and can choose the wrong order."], "structure": {"cell": {"a": 9.274, "c": 2.892}, "sites": [["Mn", "4g", 0.177, 0.677, 0], ["Rh", "2c", 0, 0.5, 0.5], ["Rh", "8j", 0.0704, 0.2155, 0.5], ["Zn", "2a", 0, 0, 0], ["B", "4g", 0.3721, 0.8721, 0]], "relaxed_in": "r²SCAN", "before_relaxation": {"source": "a calculated one from the Alexandria database", "space_group": "P4/mbm", "cell": {"a": 9.318, "c": 2.929}, "sites": [["Mn", "4g", 0.1771, 0.6771, 0], ["Rh", "2c", 0, 0.5, 0.5], ["Rh", "8j", 0.0704, 0.2158, 0.5], ["Zn", "2a", 0, 0, 0], ["B", "4g", 0.3719, 0.8719, 0]]}}, "values": {"formation_energy_eV_per_atom": -0.537, "energy_above_hull_meV_per_atom": 0, "cohesive_energy_eV_per_atom": 5.29, "band_gap_eV": 0.0, "states_at_fermi_level_per_eV_per_atom": 0.32, "unenhanced_sommerfeld_coefficient_mJ_per_K2_per_mol_of_atoms": 0.75, "density_g_per_cm3": 9.5, "volume_Å3_per_atom": 12.44, "magnetic_order": "antiferromagnetic", "kind_of_order_is_decided_in_this_method": true, "net_moment_μB_per_formula_unit": 0.0, "dimensions_of_bonding": 3, "is_polar": false, "nearest_neighbours_Å": {"Rh–B": 2.12, "Rh–Zn": 2.55, "Mn–B": 2.56}, "neighbours": {"Mn": "3 B (1 at 2.56 and 2 at 2.86 Å), 10 Rh (2 at 2.74, 4 at 2.78 and 4 at 2.89 Å) and 2 Mn at 2.89 Å", "Rh1": "4 B at 2.21 Å, 6 Rh (4 at 2.72 and 2 at 2.89 Å) and 4 Mn at 2.74 Å", "Rh2": "2 B at 2.12 Å (86° apart), 2 Zn at 2.55 Å, 6 Rh at 2.72 to 2.97 Å and 4 Mn (2 at 2.78 and 2 at 2.89 Å)", "Zn": "8 Rh at 2.55 Å and 2 Zn at 2.89 Å", "B": "6 Rh (4 at 2.12 and 2 at 2.21 Å) and 3 Mn (1 at 2.56 and 2 at 2.86 Å)"}, "shortest_distances_of_other_pairs_Å": {"Mn–Zn": 3.42}, "lowest_mixture_of_other_formulas": [{"formula": "Mn3Rh5B2", "space_group": "P4/mbm", "share_of_atoms": 0.6, "formation_energy_eV_per_atom": -0.489, "structure_is_by_analogy": true}, {"formula": "Rh2ZnB", "space_group": "Cmcm", "share_of_atoms": 0.32, "formation_energy_eV_per_atom": -0.48, "structure_is_from": "OQMD"}, {"formula": "MnRh2Zn", "space_group": "Fm-3m", "share_of_atoms": 0.08, "formation_energy_eV_per_atom": -0.461, "structure_is_from": "the Materials Project"}], "energy_above_that_mixture_meV_per_atom": -53}, "notes_on_the_results": {"notes": ["The formation energy is relative to antiferromagnetic δ-Mn (lower in r²SCAN than its usual form), fcc Rh, hcp Zn and α-rhombohedral B.", "The relaxed crystal is itself among the listed phases, one from Alexandria."]}, "run_times": {"relaxation_and_ground_state": ["The learned potential PET-OMat, first guess at the structure, which DFT may not use (20 atoms): 9 s on 4 vCPUs (AMD EPYC).", "r²SCAN single point, 4 runs (20 atoms, spin-polarised): from 20 s (40 k-points) to 35 s (144 k-points, light settings) on 4 vCPUs, summing to 2.0 min.", "r²SCAN single point, 14 runs (spin-polarised): from 9 s (20 atoms, 162 k-points, light settings) to 48 s (40 atoms, 180 k-points) on 16 vCPUs, summing to 5.4 min.", "r²SCAN relaxation, 4 runs (spin-polarised): from 24 s (20 atoms, 144 k-points, 6 steps) to 80 s (40 atoms, 81 k-points, 5 steps) on 16 vCPUs (AMD EPYC), summing to 3.0 min.", "r²SCAN single point with band energies (40 atoms, 180 k-points, bands at 101 k-points, spin-polarised): 3.0 min on 16 vCPUs (AMD EPYC).", "Together these used 3.2 vCPU-hours."]}}